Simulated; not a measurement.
{"material": "monolayer MoSe₂ on As(0001)", "family": "contacts to monolayer semiconductors", "design": {"channel": "MoSe2", "contact": "As", "face": null}, "system": "monolayer MoSe₂ on As(0001)", "channel": "MoSe₂", "contact": "As", "contact_structure": "arsenic type", "contact_face": "(0001)", "method": "One unstrained sheet on a slab of the contact, relaxed in r²SCAN+rVV10 by our DFT code, with 0.1 eV of Gaussian smearing, from a structure that the learned potential PET-MAD had chosen and relaxed. The free sheet's HSE06 band edges, with spin–orbit shifts from r²SCAN in VASP, are placed by the electrostatic potential at the sheet's innermost atoms. The values are the cells' weighted mean.", "check_against_measurements": {"summary": "Against published spectra of 18 monolayers on clean conductors (such as those of Bruix et al.), hole barriers were 0.20 eV off (root mean square, and 0.64 at worst), and the change from one channel to another 0.13 eV off, while three monolayer transistors' electron barriers (Xing et al. and Liu et al.) were 0.16 to 0.63 eV under the calculated ones. The change from one contact to another is much less sure: in those spectra it was 0.23 eV off, no better than predicting no change (0.20), and in devices, mostly of thicker flakes that were calculated as one sheet, it was 0.34 eV off against 0.42, a gain that rests on one laboratory's series, with only 5 of 14 large calculated changes measured at half their size or more. One more measured contact gave no result, as its relaxation didn't settle. A later comparison, with one spectrum each of MoSSe, WSSe, PtTe₂, phosphorene, arsenene and PbI₂ (such as that of Sakano et al.), was worse: their hole barriers were 0.38 eV off (0.73 for phosphorene), and a change of channel 0.41 eV, against 0.73 for predicting none. Beyond those, only the dichalcogenides of Mo and W, PtSe₂, InSe and GaSe were compared. The other properties, the metallic compounds and most of the other contacts weren't.", "properties": {"electron barrier": {"bar": "missed, with an error of 0.23 eV in a change of contact in spectra, against 0.20 for predicting no change, though it met the bar in devices and, over all the spectra, for a change of channel", "least_change_taken_as_resolved": "0.45 eV"}, "hole barrier": {"bar": "missed, with an error of 0.23 eV in a change of contact in spectra, against 0.20 for predicting no change, though it met the bar in devices and, over all the spectra, for a change of channel", "least_change_taken_as_resolved": "0.45 eV"}}, "failed": {"a barrier's change between two contacts, against spectra": "an error in a change of 0.23 eV, against a bar of 0.40 and 0.20 for predicting no change, though it beat that against devices"}}, "limits": "This is an ideal, clean and static contact to an undoped sheet, unlike a metal that is evaporated straight onto one. The free sheet's edges are moved rigidly, which leaves out the contact's screening of the gap and the mixing of their states. Barriers read from transistors can be far lower. Only pure Fe, Co and Ni have spin, and no charge density wave is looked for, though a contact's free top layer can relax into one. The sheet can shift one thin slab's work function by up to about 0.3 eV.", "definitions": "The electron barrier is the sheet's conduction edge less the Fermi level, and the hole barrier the Fermi level less its valence edge. The spacing is between the two facing planes of atoms. The work of separation parts the two without letting either relax.", "free_sheet": {"structure": "2H", "lattice_A": [3.304, 3.304], "ionisation_energy_eV": 5.622, "electron_affinity_eV": 3.817}, "values": {"electron_barrier_eV": 0.541, "hole_barrier_eV": 1.264, "work_function_of_slab_underside_eV": 4.377, "vacuum_level_change_on_adding_sheet_eV": -0.012, "rigid_work_of_separation_J_per_m2": 0.261, "spacing_between_outer_planes_A": 3.58}, "cells": [{"contact_thickness": "6 planes", "contact_strains": [-0.0035, -0.0035], "area_A2": 85.07, "weight": 0.5, "values": {"electron_barrier_eV": 0.522, "hole_barrier_eV": 1.284, "work_function_of_slab_underside_eV": 4.375, "vacuum_level_change_on_adding_sheet_eV": -0.03, "rigid_work_of_separation_J_per_m2": 0.268, "spacing_between_outer_planes_A": 3.445}, "largest_force_eV_per_A": 0.005, "structure_from_learned_potential": {"cell_A": [[9.911, 0.0, 0.0], [-4.955, 8.583, 0.0], [0.0, 0.0, 30.481]], "symbols": ["Mo", "Se", "Se", "Mo", "Se", "Se", "Mo", "Se", "Se", "Mo", "Se", "Se", "Mo", "Se", "Se", "Mo", "Se", "Se", "Mo", "Se", "Se", "Mo", "Se", "Se", "Mo", "Se", "Se", "As", "As", "As", "As", "As", "As", "As", "As", "As", "As", "As", "As", "As", "As", "As", "As", "As", "As", "As", "As", "As", "As", "As", "As", "As", "As", "As", "As", "As", "As", "As", "As", "As", "As", "As", "As", "As", "As", "As", "As", "As", "As"], "positions_A": [[0.668, 3.682, 21.815], [0.666, 5.587, 23.476], [0.667, 5.589, 20.159], [-0.985, 6.537, 21.82], [-0.979, 8.447, 23.474], [-0.981, 8.437, 20.16], [-2.627, 9.406, 21.821], [-2.638, 11.313, 23.475], [-2.635, 11.313, 20.158], [3.966, 3.684, 21.82], [3.963, 5.591, 23.48], [3.968, 5.605, 20.178], [2.313, 6.551, 21.821], [2.318, 8.457, 23.474], [2.33, 8.459, 20.16], [0.667, 9.404, 21.812], [0.661, 11.308, 23.474], [0.657, 11.316, 20.159], [7.27, 3.673, 21.821], [7.276, 5.581, 23.481], [7.265, 5.58, 20.178], [5.622, 6.543, 21.834], [5.629, 8.456, 23.481], [5.638, 8.447, 20.179], [3.976, 9.408, 21.821], [3.973, 11.312, 23.475], [3.973, 11.312, 20.159], [-0.026, -0.017, 16.668], [3.54, 1.224, 16.689], [0.704, 3.671, 16.712], [-2.124, 6.145, 16.67], [7.075, 2.438, 16.689], [4.264, 4.882, 16.666], [1.406, 7.35, 16.691], [2.115, 5.301, 15.394], [5.662, 6.534, 15.356], [7.773, 0.401, 15.37], [4.959, 2.845, 15.367], [-0.706, 7.769, 15.372], [1.411, 1.637, 15.394], [-1.411, 4.079, 15.394], [3.54, 6.948, 12.587], [-2.832, 8.174, 12.587], [-0.708, 2.044, 12.587], [6.371, 4.496, 12.587], [5.663, 0.817, 12.587], [2.832, 3.27, 12.587], [0.0, 5.722, 12.587], [0.708, 3.678, 11.28], [4.248, 4.905, 11.28], [1.416, 7.357, 11.28], [3.54, 1.226, 11.28], [-2.124, 6.131, 11.28], [4.956, 8.583, 11.28], [7.079, 2.452, 11.28], [2.124, 5.313, 8.313], [5.663, 6.54, 8.313], [7.787, 0.409, 8.313], [4.956, 2.861, 8.313], [-0.708, 7.766, 8.313], [1.416, 1.635, 8.313], [-1.416, 4.087, 8.313], [-0.708, 2.044, 7.0], [2.832, 3.27, 7.0], [0.0, 5.722, 7.0], [-2.832, 8.174, 7.0], [6.371, 4.496, 7.0], [3.54, 6.948, 7.0], [5.663, 0.817, 7.0]]}, "structure_after_dft": {"cell_A": [[9.911, 0.0, 0.0], [-4.955, 8.583, 0.0], [0.0, 0.0, 30.481]], "symbols": ["Mo", "Se", "Se", "Mo", "Se", "Se", "Mo", "Se", "Se", "Mo", "Se", "Se", "Mo", "Se", "Se", "Mo", "Se", "Se", "Mo", "Se", "Se", "Mo", "Se", "Se", "Mo", "Se", "Se", "As", "As", "As", "As", "As", "As", "As", "As", "As", "As", "As", "As", "As", "As", "As", "As", "As", "As", "As", "As", "As", "As", "As", "As", "As", "As", "As", "As", "As", "As", "As", "As", "As", "As", "As", "As", "As", "As", "As", "As", "As", "As"], "positions_A": [[0.671, 3.684, 21.459], [0.669, 5.589, 23.12], [0.668, 5.592, 19.8], [-0.984, 6.538, 21.466], [-0.975, 8.448, 23.12], [-0.979, 8.44, 19.803], [-2.624, 9.407, 21.467], [-2.634, 11.316, 23.12], [-2.63, 11.314, 19.8], [3.97, 3.69, 21.465], [3.966, 5.595, 23.129], [3.97, 5.607, 19.821], [2.317, 6.553, 21.467], [2.323, 8.46, 23.12], [2.332, 8.461, 19.803], [0.671, 9.406, 21.458], [0.665, 11.31, 23.12], [0.66, 11.317, 19.802], [7.274, 3.676, 21.466], [7.279, 5.582, 23.129], [7.266, 5.581, 19.821], [5.626, 6.545, 21.481], [5.633, 8.458, 23.13], [5.641, 8.448, 19.822], [3.982, 9.408, 21.466], [3.977, 11.314, 23.12], [3.976, 11.311, 19.8], [-0.023, -0.002, 16.349], [3.546, 1.23, 16.365], [0.708, 3.678, 16.393], [-2.114, 6.152, 16.351], [7.077, 2.446, 16.366], [4.263, 4.886, 16.351], [1.411, 7.361, 16.366], [2.121, 5.307, 15.08], [5.664, 6.539, 15.055], [7.776, 0.409, 15.049], [4.961, 2.852, 15.049], [-0.702, 7.775, 15.05], [1.412, 1.642, 15.077], [-1.409, 4.087, 15.079], [3.54, 6.948, 12.75], [-2.832, 8.174, 12.75], [-0.708, 2.044, 12.75], [6.371, 4.496, 12.75], [5.663, 0.817, 12.75], [2.832, 3.27, 12.75], [0.0, 5.722, 12.75], [0.708, 3.678, 11.469], [4.248, 4.905, 11.469], [1.416, 7.357, 11.469], [3.54, 1.226, 11.469], [-2.124, 6.131, 11.469], [4.956, 8.583, 11.469], [7.079, 2.452, 11.469], [2.124, 5.313, 9.14], [5.663, 6.54, 9.14], [7.787, 0.409, 9.14], [4.956, 2.861, 9.14], [-0.708, 7.766, 9.14], [1.416, 1.635, 9.14], [-1.416, 4.087, 9.14], [-0.708, 2.044, 7.843], [2.832, 3.27, 7.843], [0.0, 5.722, 7.843], [-2.832, 8.174, 7.843], [6.371, 4.496, 7.843], [3.54, 6.948, 7.843], [5.663, 0.817, 7.843]]}}, {"contact_thickness": "8 planes", "contact_strains": [-0.0035, -0.0035], "area_A2": 85.07, "weight": 0.5, "values": {"electron_barrier_eV": 0.561, "hole_barrier_eV": 1.244, "work_function_of_slab_underside_eV": 4.379, "vacuum_level_change_on_adding_sheet_eV": 0.005, "rigid_work_of_separation_J_per_m2": 0.254, "spacing_between_outer_planes_A": 3.715}, "largest_force_eV_per_A": 0.037, "structure_from_learned_potential": {"cell_A": [[9.911, 0.0, 0.0], [-4.955, 8.583, 0.0], [0.0, 0.0, 34.766]], "symbols": ["Mo", "Se", "Se", "Mo", "Se", "Se", "Mo", "Se", "Se", "Mo", "Se", "Se", "Mo", "Se", "Se", "Mo", "Se", "Se", "Mo", "Se", "Se", "Mo", "Se", "Se", "Mo", "Se", "Se", "As", "As", "As", "As", "As", "As", "As", "As", "As", "As", "As", "As", "As", "As", "As", "As", "As", "As", "As", "As", "As", "As", "As", "As", "As", "As", "As", "As", "As", "As", "As", "As", "As", "As", "As", "As", "As", "As", "As", "As", "As", "As", "As", "As", "As", "As", "As", "As", "As", "As", "As", "As", "As", "As", "As", "As"], "positions_A": [[4.949, 8.582, 26.102], [4.948, 10.487, 27.761], [4.949, 10.488, 24.445], [3.297, 11.437, 26.106], [3.302, 13.346, 27.76], [3.3, 13.337, 24.446], [1.654, 14.305, 26.107], [1.644, 16.212, 27.762], [1.646, 16.213, 24.444], [8.247, 8.585, 26.105], [8.246, 10.491, 27.766], [8.25, 10.503, 24.462], [6.596, 11.45, 26.106], [6.6, 13.356, 27.759], [6.611, 13.358, 24.446], [4.948, 14.304, 26.099], [4.943, 16.208, 27.759], [4.938, 16.216, 24.446], [11.552, 8.574, 26.106], [11.557, 10.482, 27.766], [11.548, 10.48, 24.463], [9.904, 11.442, 26.118], [9.91, 13.354, 27.765], [9.919, 13.347, 24.463], [8.257, 14.307, 26.106], [8.254, 16.211, 27.761], [8.255, 16.211, 24.445], [-0.001, -0.009, 20.999], [3.558, 1.206, 20.951], [0.7, 3.671, 20.977], [-2.12, 6.126, 20.976], [7.078, 2.464, 20.95], [4.227, 4.884, 20.952], [1.416, 7.341, 20.976], [2.113, 5.305, 19.656], [5.663, 6.541, 19.68], [7.796, 0.397, 19.679], [4.956, 2.854, 19.634], [-0.701, 7.749, 19.656], [1.408, 1.622, 19.68], [-1.411, 4.09, 19.656], [3.54, 6.948, 16.822], [-2.832, 8.174, 16.822], [-0.708, 2.044, 16.822], [6.371, 4.496, 16.822], [5.663, 0.817, 16.822], [2.832, 3.27, 16.822], [0.0, 5.722, 16.822], [0.708, 3.678, 15.514], [4.248, 4.905, 15.514], [1.416, 7.357, 15.514], [3.54, 1.226, 15.514], [-2.124, 6.131, 15.514], [4.956, 8.583, 15.514], [7.079, 2.452, 15.514], [2.124, 5.313, 12.651], [5.663, 6.54, 12.651], [7.787, 0.409, 12.651], [4.956, 2.861, 12.651], [-0.708, 7.766, 12.651], [1.416, 1.635, 12.651], [-1.416, 4.087, 12.651], [-0.708, 2.044, 11.342], [2.832, 3.27, 11.342], [0.0, 5.722, 11.342], [-2.832, 8.174, 11.342], [6.371, 4.496, 11.342], [3.54, 6.948, 11.342], [5.663, 0.817, 11.342], [0.708, 3.678, 8.314], [4.248, 4.905, 8.314], [1.416, 7.357, 8.314], [3.54, 1.226, 8.314], [-2.124, 6.131, 8.314], [4.956, 8.583, 8.314], [7.079, 2.452, 8.314], [7.787, 0.409, 7.0], [1.416, 1.635, 7.0], [-1.416, 4.087, 7.0], [5.663, 6.54, 7.0], [4.956, 2.861, 7.0], [2.124, 5.313, 7.0], [-0.708, 7.766, 7.0]]}, "structure_after_dft": {"cell_A": [[9.911, 0.0, 0.0], [-4.955, 8.583, 0.0], [0.0, 0.0, 34.766]], "symbols": ["Mo", "Se", "Se", "Mo", "Se", "Se", "Mo", "Se", "Se", "Mo", "Se", "Se", "Mo", "Se", "Se", "Mo", "Se", "Se", "Mo", "Se", "Se", "Mo", "Se", "Se", "Mo", "Se", "Se", "As", "As", "As", "As", "As", "As", "As", "As", "As", "As", "As", "As", "As", "As", "As", "As", "As", "As", "As", "As", "As", "As", "As", "As", "As", "As", "As", "As", "As", "As", "As", "As", "As", "As", "As", "As", "As", "As", "As", "As", "As", "As", "As", "As", "As", "As", "As", "As", "As", "As", "As", "As", "As", "As", "As", "As"], "positions_A": [[4.952, 8.583, 25.918], [4.95, 10.489, 27.579], [4.949, 10.491, 24.258], [3.3, 11.441, 25.922], [3.302, 13.35, 27.579], [3.3, 13.346, 24.26], [1.653, 14.307, 25.922], [1.646, 16.214, 27.58], [1.648, 16.214, 24.258], [8.251, 8.584, 25.922], [8.249, 10.492, 27.582], [8.252, 10.498, 24.271], [6.598, 11.448, 25.923], [6.602, 13.355, 27.579], [6.606, 13.356, 24.26], [4.95, 14.305, 25.918], [4.947, 16.211, 27.579], [4.945, 16.214, 24.26], [11.556, 8.578, 25.922], [11.559, 10.486, 27.582], [11.552, 10.485, 24.271], [9.906, 11.444, 25.93], [9.91, 13.355, 27.582], [9.914, 13.349, 24.272], [8.257, 14.307, 25.922], [8.256, 16.213, 27.578], [8.254, 16.212, 24.259], [-0.0, 0.0, 20.565], [3.547, 1.215, 20.542], [0.706, 3.681, 20.55], [-2.121, 6.132, 20.55], [7.086, 2.464, 20.541], [4.235, 4.905, 20.541], [1.415, 7.354, 20.55], [2.117, 5.314, 19.236], [5.661, 6.544, 19.252], [7.792, 0.409, 19.252], [4.956, 2.861, 19.241], [-0.705, 7.76, 19.237], [1.414, 1.631, 19.253], [-1.412, 4.093, 19.236], [3.54, 6.948, 16.74], [-2.832, 8.174, 16.74], [-0.708, 2.044, 16.74], [6.371, 4.496, 16.74], [5.663, 0.817, 16.74], [2.832, 3.27, 16.74], [0.0, 5.722, 16.74], [0.708, 3.678, 15.449], [4.248, 4.905, 15.449], [1.416, 7.357, 15.449], [3.54, 1.226, 15.449], [-2.124, 6.131, 15.449], [4.956, 8.583, 15.449], [7.079, 2.452, 15.449], [2.124, 5.313, 12.756], [5.663, 6.54, 12.756], [7.787, 0.409, 12.756], [4.956, 2.861, 12.756], [-0.708, 7.766, 12.756], [1.416, 1.635, 12.756], [-1.416, 4.087, 12.756], [-0.708, 2.044, 11.468], [2.832, 3.27, 11.468], [0.0, 5.722, 11.468], [-2.832, 8.174, 11.468], [6.371, 4.496, 11.468], [3.54, 6.948, 11.468], [5.663, 0.817, 11.468], [0.708, 3.678, 9.044], [4.248, 4.905, 9.044], [1.416, 7.357, 9.044], [3.54, 1.226, 9.044], [-2.124, 6.131, 9.044], [4.956, 8.583, 9.044], [7.079, 2.452, 9.044], [7.787, 0.409, 7.746], [1.416, 1.635, 7.746], [-1.416, 4.087, 7.746], [5.663, 6.54, 7.746], [4.956, 2.861, 7.746], [2.124, 5.313, 7.746], [-0.708, 7.766, 7.746]]}}], "run_times": ["starting structure from the learned potential PET-MAD, 2 runs (69 to 83 atoms): 52 to 71 s each on 16 vCPUs (AMD EPYC).", "r²SCAN+rVV10 relaxation in our DFT code, 2 runs (69 to 83 atoms): 900 to 1,147 s each on 16 vCPUs (AMD EPYC).", "r²SCAN+rVV10 single point in our DFT code, 2 runs (69 to 83 atoms): 78 to 158 s each on 60 vCPUs (AMD EPYC).", "r²SCAN+rVV10 single points on the whole and its two parts in our DFT code, 2 runs (69 to 83 atoms): 93 to 117 s each on 16 vCPUs (AMD EPYC)."]}